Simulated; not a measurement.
{"formula": "WFe2Ni2", "space_group": "C2/m", "property": "magnetic ground state among collinear orders", "method": {"name": "r²SCAN", "program": "dft", "known_error": "On metals of V to Ni other than oxides and halides in our tests, it told rightly whether a magnet has a net moment or is an antiferromagnet in 82 of 96, made strong magnets' net moments 14% too large on average, and gave moments to 13 of 22 that have no magnetic order. Its competing phases and elements may have used any of our builds. Put on one zero, their energies agreed within 0.13 meV per atom in nine of ten, but about one magnetic run in fifty ended in another state."}, "notes": ["The moments are spins alone, and a site's is that within a sphere whose radius is about 0.4 of its atom's shortest bond.", "The values with spin–orbit coupling rest on a further run, with no atom moved and the spins started along c. All the others leave it out.", "Moments that are too large can reverse the polarisation's sign, as they do in iron.", "r²SCAN puts the magnetic metals Cr, Fe and Co too low in energy beside many of their compounds, so one that has been made can seem unstable, most of all where that element is among its competing phases.", "In our tests r²SCAN made most magnetic metals' net moments too large, a few by over half. A weak moment can be several times too large, and even a large one may not be real."], "caution": "Some of these results are doubtful; see the notes after them.", "structure": {"cell": {"a": 8.083, "b": 3.58, "c": 5.794, "beta": 134.4}, "sites": [["W", "2a", 0, 0, 0], ["Fe", "4i", 0.407, 0, 0.2114], ["Ni", "4i", 0.1986, 0, 0.5969]], "relaxed_in": "r²SCAN", "starting_structure": "a calculated one from the Alexandria database"}, "values": {"magnetic_order": "ferromagnetic", "kind_of_order_is_decided_in_this_method": true, "net_moment_μB_per_formula_unit": 5.23, "magnetisation_T": 1.02, "site_moments_μB": {"W": -0.48, "Fe": 2.67, "Ni": 0.37}, "spin_polarisation_at_fermi_level_percent": -51, "with_spin_orbit": {"sizes_of_spin_moments_μB": {"W": 0.48, "Fe": 2.66, "Ni": 0.37}, "net_spin_moment_μB_per_formula_unit": 5.23}, "without_it_on_the_same_k_points": {"sizes_of_spin_moments_μB": {"W": 0.49, "Fe": 2.67, "Ni": 0.37}, "net_spin_moment_μB_per_formula_unit": 5.23}, "list_of_orders": [{"order": "parallel spins", "energy_meV_per_magnetic_atom": 0}, {"order": "spins opposed in all of the Fe–Fe pairs at 2.53 Å, none at 2.64 Å and none at 3.66 Å", "energy_meV_per_magnetic_atom": 71}, {"order": "spins opposed in all of the Fe–Fe pairs at 2.53 Å, half at 2.64 Å and all at 3.66 Å", "energy_meV_per_magnetic_atom": 85}, {"order": "spins opposed in all of the Fe–Fe pairs at 2.53 Å, all at 2.64 Å and none at 3.66 Å", "energy_meV_per_magnetic_atom": 97}]}, "ground_state": {"method": "r²SCAN", "program": "dft", "energy_above_hull_meV_per_atom": 168}, "notes_on_the_results": {"notes": ["By their coarse meshes of k-points, the list's energies can be several meV off.", "The polarisation is averaged over about 0.1 eV, and is negative since it favours the minority spin.", "The opposed moments on W are too small to count in the order's name, and over 0.5 μB they would make it ferrimagnetic.", "This is the lowest state found from 15 collinear starts. The list's distances and energies, per Fe, are from rougher runs with fewer k-points, on the structure relaxed from parallel spins. With the two compared states relaxed and with the full k-points, the best other state lies 63 meV per Fe higher. The list leaves out further states, from +115 up."]}}